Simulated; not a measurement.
{"formula": "HgCd2Te3", "space_group": "Cmc2_1", "property": "orbital make-up of the electronic states", "method": {"name": "r²SCAN+rVV10, with Löwdin's projections of the states", "program": "our DFT code", "known_error": "In our tests on 61 crystals, our DFT code and VASP agreed within 0.05 eV on a centre and 1 point on a share nine times in ten, but another choice of orbitals often changes a share by 10 to 60% of itself, and typically moves a centre by 0.1 eV, or by 0.3 for an early metal's d and 0.7 for a metal's p."}, "notes": ["Our DFT code projects the states on free atoms' orbitals, made orthogonal by Löwdin's method, and our own script averages over energy, so counts and shares are approximate.", "A shell's centre is the mean energy of the middle 80% of its filled states, over all its element's atoms, and its marks are the means around their 10% and 90% points. Its count includes its share of the bonds, so a formally empty shell has one too.", "In our tests against measurement (in arXiv:1505.05245 and arXiv:2007.11150), r²SCAN put the d states of Zn and Cd 1.6 to 3.2 eV too high.", "Energies are from the valence-band top, and states are counted down to −17 eV. A shell may have gaps between its marks, so its centre is a mean and needn't be a level. Weight in a distant band can pull a mark far out, and the centre too.", "The shares of the highest filled and the lowest empty state are means over any states that are degenerate with them. Those within 0.3 eV can differ, since a flatter band nearby can outweigh that state.", "These states are calculated without spin–orbit coupling, which would split Hg 5d and Te 5p, and could mix or swap the make-up of the band edges.", "The remaining notes are on the crystal's structure and ground state.", "The ground state's two gaps alone don't show whether spin–orbit coupling has inverted the bands.", "Without spin–orbit coupling, a narrow gap in r²SCAN+rVV10 of a compound of Sb, Te, Hg or Tl can be too wide as well as too narrow.", "With spin–orbit coupling a gap in r²SCAN+rVV10 is usually too narrow, unless the bands are inverted, so it needn't be nearer the real one than the gap without."], "caution": "Some of these results are doubtful; see the notes after them.", "values": {"filled_shells": {"Hg 5d": {"electrons_per_atom": 10.0, "centre_eV": -6.76, "lower_mark_eV": -7.1, "upper_mark_eV": -6.2}, "Cd 4d": {"electrons_per_atom": 10.0, "centre_eV": -8.47, "lower_mark_eV": -8.6, "upper_mark_eV": -8.2}, "Te 5s": {"electrons_per_atom": 1.9, "centre_eV": -11.02, "lower_mark_eV": -11.4, "upper_mark_eV": -7.3}, "Te 5p": {"electrons_per_atom": 5.0, "centre_eV": -2.14, "lower_mark_eV": -5.0, "upper_mark_eV": -0.8}}, "shares_within_0.3_eV_of_the_valence_band_top_percent": {"Te 5p": 91, "Hg 5d": 3, "Cd 4d": 3, "the rest": 3}, "shares_within_0.3_eV_of_the_conduction_band_bottom_percent": {"Te 5s": 23, "Te 5p": 14, "the rest": 62}, "shares_of_the_highest_filled_state_percent": {"Te 5p": 92, "Hg 5d": 3, "Cd 4d": 3, "the rest": 2}, "shares_of_the_lowest_empty_state_percent": {"Te 5s": 28, "Te 5p": 3, "the rest": 69}}, "structure": {"cell": {"a": 13.802, "b": 7.971, "c": 7.563}, "sites": [["Hg", "4a", 0, 0.1668, 0], ["Cd", "8b", 0.1669, 0.3333, 0.4988], ["Te", "4a", 0, 0.167, 0.374], ["Te", "8b", 0.1669, 0.3338, 0.8723]], "relaxed_in": "r²SCAN+rVV10", "starting_structure": "a calculated one from the Open Quantum Materials Database"}, "ground_state": {"method": "r²SCAN+rVV10", "program": "our DFT code", "energy_above_hull_meV_per_atom": 8, "magnetic_order": "none"}, "notes_on_the_results": {"notes": ["At the conduction-band bottom the band is so light that few k-points lie near it, so the shares within 0.3 eV of it may be off by 10 points.", "The rest of the states lies in shells that aren't named, such as most elements' outer s, or in no orbital, as between the atoms. At the conduction-band bottom it is so large that the named shells are a poor description. Most metals' empty p shells aren't projected on, so their neighbours' counts and shares take in part of that weight."]}, "run_times": {"this_property": ["Our DFT code, r²SCAN+rVV10 single point with density of states (12 atoms, 100 k-points, 8×8×8 k-mesh for the density of states): 61 s on 16 vCPUs (AMD EPYC)."]}}